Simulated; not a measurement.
{"formula": "Cs3Pb2Cl9", "space_group": "P-3m1", "property": "optical response and colour of a metal", "method": {"name": "r²SCAN+rVV10", "program": "dft", "known_error": "In our tests on 21 metals, its reflectance near 633 nm missed the measured one by 4 percentage points in the median, but by 19 to 28 in copper, TiN and AuAl₂, and in an earlier test by 38 in VN."}, "notes": ["The spectrum is that of independent particles, without local fields or spin–orbit coupling. The free electrons' damping isn't calculated, but taken as 0.1 eV. The transitions between bands are smeared by 0.1 eV, and their lifetimes, which would smooth peaks and dips, are left out.", "A reflectance is a flat surface's at normal incidence, and the colour is that of its mirror reflection in daylight. They and ε are means over polarisations. The film is free-standing and has that mean ε, and the sunlight is AM1.5G. The sphere is far smaller than the wavelength, and a value for a range is a mean over photon energy. The dip is the lowest clear local minimum from 390 to 750 nm, and its place is only rough."], "caution": "Some of these results are doubtful; see the notes after them.", "values": {"unscreened_plasma_energy_of_free_electrons_eV": null, "polarisation_of_plasmon_and_onset": "none, as they are those of the mean ε", "lowest_plasmon_eV": null, "interband_onset_eV": null, "reflectance_percent": {"450 nm": 8, "550 nm": 9, "633 nm": 12, "650 nm": 10}, "permittivity_at_633_nm": {"ε1": 4.0, "ε2": 0.93}, "dip_in_reflectance": {"wavelength_nm": 520, "reflectance_percent": 7}, "interband_ε2": {"0.5 eV": 17, "0.75 eV": 5.1, "1 eV": 2.5, "1.25 eV": 2.3, "1.5 eV": 0.86, "2 eV": 1.4, "3 eV": 0.6, "5 eV": 0.73}, "colour_CIELAB": {"L*": 38, "a*": 10, "b*": 5, "C*": 11}, "sunlight_absorbed_by_an_opaque_piece_percent": 82, "daylight_through_a_10_nm_film_percent": 84, "width_of_hyperbolic_range_eV": 0.0, "absorption_of_a_small_sphere_in_water_um2_per_um3": {"400 to 700 nm": 5.8, "700 to 1350 nm": 6.8}, "mean_interband_ε2_from_800_to_2500_nm": 4.5}, "structure": {"cell": {"a": 7.466, "c": 9.241}, "sites": [["Cs", "1a", 0, 0, 0], ["Cs", "2d", "1/3", "2/3", 0.3444], ["Pb", "2d", "1/3", "2/3", 0.8142], ["Cl", "3e", 0.5, 0, 0], ["Cl", "6i", 0.1649, 0.8351, 0.6652]], "relaxed_in": "r²SCAN+rVV10", "starting_structure": "a calculated one from the Alexandria database"}, "ground_state": {"method": "r²SCAN+rVV10", "program": "dft", "energy_above_hull_meV_per_atom": 36, "magnetic_order": "none"}, "notes_on_the_results": {"notes": ["In this method it is a semimetal, whose few free carriers depend on how the Fermi level is smeared. Their plasma energy comes out about 0.4 eV (0.4 across c and 0.1 along c), which is too rough to count as a value, and the plasmon gets none either.", "Up to 8 eV, the mean ε₂ of the transitions between bands has 5 peaks, of which the lowest in energy and the most prominent are 2.3 at 2.2 eV, 2.9 at 3.5 eV, 1.9 at 5.5 eV and 3.5 at 7.0 eV. It is already over 1 at 0.3 eV, the lowest energy that is looked at, so no onset is given. But it falls under 1 higher up. Counting only energies below 5 eV, it stays there longest from 3.91 eV, and that stretch ends at 5.34 eV.", "At 633 nm, depending on the polarisation, it reflects 14% across c and 8% along c, a contrast of 6 points.", "Between 0.5 and 5 eV, a small sphere of it in water absorbs with its most prominent peak at 0.88 eV, where its cross-section for each volume is 39 μm² per μm³ and ε is −3.1 + 1.6i for the polarisation that absorbs most. The sphere's plasmon needs ε₁ near −3.5 and a small ε₂.", "From 0.47 eV to 1.09 eV, ε₁ is negative for one polarisation and positive for another, and that is the widest of several such stretches. But to count as hyperbolic it has to be larger in size than ε₂ in both, and no such range is 0.05 eV wide. Within that stretch it comes nearest at 0.76 eV, where ε is −6.3 + 4.0i across c and 5.1 + 6.4i along c.", "The remaining notes are on the crystal's structure and ground state.", "The ground state's bands, in r²SCAN+rVV10, touch or overlap only slightly, and that functional can close a real gap."]}, "run_times": {"this_property": ["r²SCAN+rVV10 single point with independent-particle optics (14 atoms, 100 k-points, 179 bands, k·p interpolation between the k-points): 2.5 min on 4 vCPUs (Intel Xeon)."]}}